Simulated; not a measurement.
{"property": "XPS core-level shifts at a defect", "host": "α-quartz SiO₂", "formula": "SiO2", "space_group": "P3_221", "defect": "Hf on a site of Si next to a vacancy of O", "symbol": "Hf_Si–v_O(0)", "charge": 0, "series": ["Core-level shifts of Hf in α-quartz SiO₂", "Core-level shifts of the host's atoms around a guest on a site of Si next to a vacancy of O in α-quartz SiO₂"], "method": "Every value is calculated by DFT, and not measured, in the plane-wave PAW program VASP 6.6.1. The cell has 144 sites, on a lattice from r²SCAN in our DFT code, with one mean-value k-point, a cutoff of 410 eV and the PAW files Hf_sv_GW, O and Si_GW. The start is the lowest state of this charge in an earlier search of many sites, shapes and spins, in r²SCAN and HSE06. Its relaxation is in the meta-GGA r²SCAN, as a closed shell. That state's bonds, charges and core levels are used to choose at most three atoms, within 5.5 Å of the defect. On that structure, r²SCAN, the screened hybrid HSE06 and the GGA PBEsol give each one's binding energy as the difference of two total energies (ΔSCF), without and with a whole core hole. Its electron leaves the cell, the valence electrons relax, and the atoms and the other core electrons are held. The hole has no spin, and there is no spin–orbit coupling. Such an energy holds a constant of the PAW file, so only its shift is given, from a reference in the same supercell. Our own code aligns each cell with the perfect one by its far atoms' core levels, and takes out the potential of a charged defect's images, as Kumagai and Oba's point charges (Phys. Rev. B 89, 195205) in the crystal's calculated static permittivity. Bader charges are from critic2, with the smooth valence density summed in the whole density's basins, so they can differ from all-electron ones. The warm-ups start from neutral atoms' density, which in a charged cell draws a harmless warning from VASP's mixer (BRMIX).", "definitions": "A positive shift is to a higher binding energy. It's that between two peaks of one sample, with one Fermi level, in the limit of few defects. A defect that moves the Fermi level also moves all the peaks together, which isn't counted. A charged defect's own potential is counted, with no screening by free carriers or by a nearby defect of the other sign. The initial-state part is from the Kohn–Sham core level in the ground state, and the screening part is the rest, which is negative where the electrons screen the hole better than at the reference. The final state is the one that an SCF with a closed shell reached, and there are no satellites, widths or intensities. Few atoms lie beside a dilute defect, so a shift doesn't show that its peak could be seen. A small v is a vacancy.", "lab_check": "This method missed its lab check, whose mark was a mean miss of 25%. On 36 shifts of a host's atom with one or two known bonds changed, r²SCAN's mean miss was 0.63 eV, or 56% of the measured shifts' mean size (59% in HSE06 and 52% in PBEsol). Of the 34 that were measured at 0.3 eV or more, it gave 33 the right sign and 1 almost no shift, but it gave the smaller shift of Si–H in silicon the wrong sign. All are lines of O, C, Si, Ge or As, so no metal's line was checked, and none was measured at a lone defect in a bulk crystal. They are of the same bond at a surface, at an interface or in a film, where its strain, screening and charge differ. Our shift was too large in 13 of the 14 where our defect was charged (mostly O–H), and too small in 15 of the 22 where it was neutral. On 6 shifts between two forms of a guest, mostly in heavily doped or implanted samples, r²SCAN's mean miss was 2.55 eV (89%), with every sign right. Most of that miss is from two shifts in SiO₂ between forms of opposite charge, which it made about 2.5 times too large.", "known_error": "In our tests in r²SCAN, a cell about twice as large moved 35 shifts at 16 charged defects by a mean 0.02 eV (1.5% of their mean size) and at most 0.08, and 12 shifts at 6 neutral ones by a mean 0.04 eV (6%) and at most 0.15, at a deep defect in silicon. A cutoff of 600 eV with harder PAW files for the light elements moved 20 shifts by a mean 0.01 eV (0.7%). Like atoms' core levels in the perfect cells differ by up to 0.04 eV, and mostly by under 0.01, so a shift of under 0.1 eV means little. Searching 61 defects again, with three times the random moves, found a lower state at 7 of their 183 stable charges (4%).", "notes": ["Any electrons in the empty site are counted in its neighbours' Bader charges, and can be shared out unevenly among like atoms, so only their sum is reliable.", "In our tests on a few gas molecules, this PAW file for Hf, with its frozen core, made Hf 4f shifts from the HfO₂ molecule's line about 0.3 eV (19%) larger than all-electron ΔSCF's in PySCF.", "In our tests on a few gas molecules, the frozen core of this PAW file for Si made Si 2p shifts about 10% larger than all-electron ΔSCF's in PySCF with bonds to F or Cl, and about 20% with bonds to O."], "lines": [{"line": "Hf 4f", "atom": "Hf1", "which": "the defect's own Hf", "neighbours_in_r²SCAN": "3 O at 1.90 to 1.92 Å", "Bader_charge_in_r²SCAN_e": 2.37, "against": "the line of Hf_Si(0) in the same crystal", "shift_eV": {"r²SCAN": 0.03, "HSE06": 0.04, "PBEsol": 0.09}, "agreement_between_methods": "The three methods agree that it's within 0.1 eV of zero. They span 0.06 eV.", "parts_in_r²SCAN_eV": {"initial_state": 0.34, "screening": -0.31}, "alignment_and_images_included_in_r²SCAN_eV": -0.03, "reference_sites_in_r²SCAN": [{"neighbours": "4 O at 1.92 to 1.93 Å", "Bader_charge_e": 2.58}]}, {"line": "O 1s", "atom": "O3", "which": "the O whose bonds the defect changes most, or one of several such, which is on or near a site of its own, 1.9 Å from the nearest part of the defect", "neighbours_in_r²SCAN": "1 Si at 1.61 Å and 1 Hf at 1.90 Å", "Bader_charge_in_r²SCAN_e": -1.41, "against": "the line of O in the perfect crystal", "shift_eV": {"r²SCAN": -0.76, "HSE06": -0.74, "PBEsol": -0.69}, "agreement_between_methods": "The three methods agree on the sign. They span 0.07 eV, or 10% of their mean size.", "parts_in_r²SCAN_eV": {"initial_state": -0.11, "screening": -0.65}, "alignment_and_images_included_in_r²SCAN_eV": 0.03, "reference_sites_in_r²SCAN": [{"neighbours": "2 Si at 1.61 to 1.62 Å", "Bader_charge_e": -1.62}]}, {"line": "Si 2p", "atom": "Si2", "which": "the Si whose bonds the defect changes most, or one of several such, which is on or near a site of its own, 1.5 Å from the nearest part of the defect", "neighbours_in_r²SCAN": "3 O at 1.64 to 1.65 Å", "Bader_charge_in_r²SCAN_e": 1.99, "against": "the line of Si in the perfect crystal", "shift_eV": {"r²SCAN": -1.58, "HSE06": -1.52, "PBEsol": -1.43}, "agreement_between_methods": "The three methods agree on the sign. They span 0.15 eV, or 10% of their mean size.", "parts_in_r²SCAN_eV": {"initial_state": -0.96, "screening": -0.62}, "alignment_and_images_included_in_r²SCAN_eV": 0.03, "reference_sites_in_r²SCAN": [{"neighbours": "4 O at 1.61 to 1.62 Å", "Bader_charge_e": 3.23}]}], "structure_in_r²SCAN": {"shape": "One Hf lies on a 4-fold site of Si, with 3 O at 1.90 to 1.92 Å. A 2-fold site of O is empty, 1.35 Å from the Hf.", "largest_force_eV_per_Å": 0.03, "triplet_above_the_closed_shell_at_this_structure_and_k_point_eV": 3.42, "nearest_and_most_shifted_atoms": {"columns": "atom, x, y and z (Å from the defect's middle), Bader charge (e), and initial-state shift (eV; Hf 4f, O 1s and Si 2p) from its own site in the perfect crystal, or for one of the defect's own atoms from its reference", "rows": ["Hf1 0.271 -0.556 0.266 +2.37 +0.34", "Si2 -1.149 1.142 -1.356 +1.99 -0.96", "O3 0.346 -1.984 -0.993 -1.41 -0.11", "O4 -0.828 -1.237 1.672 -1.42 -0.18", "O5 2.009 -0.320 1.059 -1.43 -0.21", "O6 -2.135 2.325 -0.779 -1.62 -0.27", "O7 -2.172 0.041 -2.045 -1.62 -0.33", "O8 -0.319 1.781 -2.628 -1.62 -0.32", "O9 -0.329 1.725 2.735 -1.62 +0.30", "Si10 2.857 -1.050 2.227 +3.22 -0.13", "Si11 -2.315 -1.063 2.252 +3.22 -0.18", "Si12 1.294 -3.172 -1.522 +3.23 -0.15", "O13 2.771 -0.055 -2.022 -1.62 +0.23", "O14 -0.739 3.707 1.015 -1.62 +0.02", "O15 -3.250 -0.553 1.037 -1.62 -0.04", "O16 2.755 2.254 -0.780 -1.62 +0.12", "Si17 0.211 3.172 -3.230 +3.23 -0.18"]}, "references": {"Hf_Si(0)": "One Hf lies on a 4-fold site of Si, with 4 O at 1.92 to 1.93 Å."}, "primitive_cell_Å": ["4.9192 0.0000 0.0000", "-2.4596 4.2602 0.0000", "0.0000 0.0000 5.4160"], "supercell_matrix": [[-2, 1, 0], [-2, -3, 0], [2, 1, 2]], "nearest_image_Å": 13}, "run_times": ["r²SCAN relaxation in VASP, with core levels and a triplet's single point (143 atoms): 1,135 s on 16 vCPUs (Intel Xeon).", "r²SCAN relaxation of the perfect cell in VASP, with core levels and Bader charges (144 atoms): 271 s on 16 vCPUs (Intel Xeon).", "r²SCAN relaxation in VASP, with core levels, a triplet's single point and Bader charges (144 atoms): 820 s on 16 vCPUs (AMD EPYC).", "r²SCAN single point in VASP, and its Bader charges in critic2, 3 runs (143 to 144 atoms): 172 to 223 s each on 16 vCPUs (AMD EPYC).", "r²SCAN single points without a core hole and with each, in VASP, from a semilocal warm-up, 4 runs (143 to 144 atoms): 248 to 583 s each on 16 vCPUs (AMD EPYC, Intel Xeon).", "HSE06 single point without a core hole, in VASP, from a semilocal warm-up, 3 runs (143 to 144 atoms): 608 to 789 s each on 16 vCPUs (AMD EPYC, Intel Xeon).", "HSE06 single point with a core hole, in VASP, from a semilocal warm-up, 6 runs (143 to 144 atoms): 622 to 1,044 s each on 16 vCPUs (AMD EPYC, Intel Xeon).", "PBEsol single points without a core hole and with each, in VASP, from a semilocal warm-up, 4 runs (143 to 144 atoms): 152 to 407 s each on 16 vCPUs (AMD EPYC, Intel Xeon).", "PBEsol single point without a core hole, in VASP, from a semilocal warm-up (144 atoms): 74 s on 16 vCPUs (Intel Xeon)."]}